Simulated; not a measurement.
{"material": "amorphous As₁₄Te₅₄S₃₂", "nominal_atomic_percent": {"As": 14.0, "S": 32.0, "Te": 54.0}, "how_its_cells_were_made": "A learned potential (a NEP) cooled 6 melts of about 100 atoms (starting temperature 1200 K) at 0.7 K/ps, under 0.3 GPa, and another, PET-MAD, annealed them. VASP, in r²SCAN+rVV10 without spin, then relaxed each glass's atoms and volume at 0 K. The melts were cooled under a load, which was chosen to bring six trial glasses near their measured densities. So fast a quench leaves more disorder than a real glass has, and the composition may really crystallise or unmix.", "cell": "Number 4 of 6. One cell's values scatter about the glass's.", "atoms_in_the_cell": {"As": 14, "S": 32, "Te": 54}, "structure": {"method": "A learned potential's quench, last relaxed in r²SCAN+rVV10 by our DFT code.", "cubic_cell_side_angstrom": 14.64, "positions_angstrom": {"As": [[7.58, 12.02, 7.81], [10.18, 12.8, 9.92], [7.15, 9.81, 10.45], [2.6, 6.46, 0.33], [4.57, 11.37, 6.09], [1.06, 7.38, 12.21], [7.49, 10.81, 4.86], [11.53, 11.18, 13.0], [11.56, 6.41, 2.61], [14.26, 4.22, 3.62], [9.21, 0.4, 12.41], [14.15, 2.48, 0.84], [4.44, 0.61, 7.1], [8.09, 3.85, 13.42]], "S": [[9.63, 11.77, 11.88], [5.84, 9.45, 5.68], [11.47, 12.68, 0.05], [1.11, 3.25, 2.29], [6.79, 2.4, 14.45], [2.85, 8.08, 13.38], [8.89, 2.55, 11.73], [0.59, 7.24, 1.12], [8.37, 8.3, 11.52], [6.38, 3.15, 8.49], [7.64, 9.95, 2.81], [11.15, 7.21, 0.51], [11.56, 3.97, 5.95], [0.75, 1.57, 13.84], [8.3, 9.97, 8.47], [5.93, 12.53, 4.7], [5.76, 7.04, 0.71], [13.47, 0.73, 2.15], [0.7, 3.88, 5.55], [5.35, 11.97, 8.22], [11.15, 8.37, 3.69], [3.88, 2.41, 5.77], [13.06, 9.07, 3.51], [13.04, 12.01, 11.48], [0.45, 9.31, 11.24], [7.98, 13.3, 9.64], [10.74, 0.18, 10.73], [14.13, 7.62, 14.04], [1.89, 4.74, 13.7], [3.01, 1.45, 8.71], [5.31, 8.47, 9.93], [3.0, 13.84, 6.15]], "Te": [[9.58, 13.73, 3.87], [1.01, 13.01, 1.96], [2.78, 9.25, 7.9], [11.06, 0.58, 14.41], [8.71, 9.53, 13.82], [10.88, 11.42, 6.19], [0.56, 10.47, 6.78], [8.26, 7.19, 0.69], [13.51, 3.67, 8.28], [4.98, 8.22, 2.69], [11.59, 7.11, 7.21], [3.07, 14.48, 10.47], [1.54, 1.5, 5.57], [0.82, 3.65, 10.39], [14.49, 13.37, 12.83], [4.72, 3.25, 11.32], [4.44, 14.58, 14.64], [13.61, 2.47, 12.16], [4.14, 3.64, 14.0], [1.7, 6.96, 9.05], [11.42, 3.44, 10.07], [3.44, 11.55, 12.1], [10.39, 5.94, 10.93], [12.34, 5.37, 13.99], [12.84, 8.12, 10.99], [9.44, 0.43, 6.39], [13.01, 12.66, 5.09], [5.63, 6.3, 10.98], [9.39, 11.27, 1.65], [5.99, 1.46, 3.73], [5.93, 4.0, 2.57], [2.35, 7.56, 3.96], [1.2, 12.35, 8.88], [1.76, 10.47, 3.34], [3.89, 10.61, 1.49], [13.94, 14.26, 9.03], [10.32, 3.53, 0.32], [5.72, 5.71, 4.72], [1.42, 11.34, 14.13], [9.35, 3.15, 6.46], [14.37, 7.91, 5.27], [6.73, 13.0, 0.3], [12.32, 2.28, 3.76], [12.0, 9.42, 8.61], [8.35, 6.7, 5.14], [5.75, 5.34, 8.31], [9.21, 6.28, 8.42], [13.27, 0.5, 6.4], [9.31, 5.04, 3.04], [3.39, 14.53, 2.54], [8.19, 0.72, 2.08], [5.66, 10.63, 13.48], [2.92, 5.06, 7.55], [5.57, 0.64, 11.46]]}}, "density": {"method": "The volume that VASP's r²SCAN+rVV10 gave after the learned potential's quench.", "known_error": "It was about 4% under the measured density in 32 chalcogenide glasses and films.", "g_per_cm3": 4.74}, "thermal_conductivity": {"method": "Calculated by the harmonic theory of Allen and Feldman, in r²SCAN+rVV10 without spin, by our plane-wave PAW DFT code. That relaxed the cell's atoms again at its volume, to 0.003 eV/Å, and found its force constants by perturbation theory, at 300 eV and Γ. They were interpolated to 4×4×4 wavevectors. The long-ranged forces of the Born charges are left out in this cell, where the filled and empty levels at that k-point, which may be a defect's, lie within 0.5 eV, and the levels there are smeared by 0.05 eV. A mode's diffusivity sums its couplings to the others by the heat flux, and we gave that sum's delta function a Gaussian's standard deviation of 0.35 meV, which is four spacings of the lower half of the modes. The modes have Bose–Einstein statistics, and the structure is frozen at every temperature. Anharmonicity, the long free paths of sound waves, any electrons' heat and a film's interfaces are left out.", "known_error": "It usually reads low, and it failed its check on changes. For about 35 chalcogenide glasses and films at room temperature, it gave a median of about 0.75 of the measured value, and 0.6 to 1.15 for eight in ten. Most bulk selenides read about 0.7, as did Ge₂Sb₂Te₅, the best-measured film, while one laboratory's films and two Te-rich glasses mostly read high. It followed the changes among bulk Ge–Ga–Se glasses, but among like tellurides it did worse than assuming none. Other temperatures are unchecked, and many such glasses soften or crystallise below 600 K.", "at_300_k_w_per_m_k": 0.152, "along_x_y_and_z_at_300_k_w_per_m_k": [0.15, 0.151, 0.155], "by_temperature_w_per_m_k": {"100 K": 0.139, "150 K": 0.146, "200 K": 0.149, "250 K": 0.151, "300 K": 0.152, "400 K": 0.153, "500 K": 0.153, "600 K": 0.153}}, "run_times": ["r²SCAN+rVV10 relaxation, perturbation theory and Allen–Feldman sums in our DFT code (100 atoms): 927 s on 16 vCPUs (AMD EPYC)."]}